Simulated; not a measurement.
{"formula": "Ni2Sc3B2N3", "space_group": "I4/mmm", "property": "relaxed structure and formation energy", "method": {"name": "r²SCAN", "program": "dft", "known_error": "On compounds other than oxides and halides in our tests, it missed measured formation enthalpies by 0.06 eV per atom and volumes by 1.6% on average. Its competing phases and elements may have used any of our builds. Put on one zero, their energies agreed within 0.13 meV per atom in nine of ten, but about one magnetic run in fifty ended in another state."}, "notes": ["A learned potential took the relaxation's first steps, and DFT finished it. No distortion of lower symmetry was looked for, except any that an order of spins or orbitals brings, so the crystal may be unstable against one.", "The hull is built from a list of measured and predicted phases of these elements, in the same method. Most of those were relaxed by a learned potential and then loosely by DFT, which in a few left the potential's cell as it was.", "In our tests the cohesive energies of 22 transition metals missed by 0.4 eV per atom on average, and a compound carries its elements' errors in proportion.", "The states at the Fermi level are averaged over about 0.1 eV.", "A label such as Sc1 counts that element's sites, in the structure's order.", "Our list of phases has no other structure of this formula, so none was compared."], "values": {"formation_energy_eV_per_atom": -1.405, "energy_above_hull_meV_per_atom": 27, "cohesive_energy_eV_per_atom": 6.22, "band_gap_eV": 0.0, "states_at_fermi_level_per_eV_per_atom": 0.31, "unenhanced_sommerfeld_coefficient_mJ_per_K2_per_mol_of_atoms": 0.73, "density_g_per_cm3": 5.07, "volume_Å3_per_atom": 10.34, "magnetic_order": "none", "dimensions_of_bonding": 3, "is_polar": false, "nearest_neighbours_Å": {"B–N": 1.44, "Ni–B": 2.05, "Sc–N": 2.13}, "neighbours": {"Ni": "4 B at 2.05 Å, 4 Ni at 2.32 Å and 4 Sc at 3.05 Å [NiB₄ tetrahedron]", "Sc1": "6 N (2 at 2.13 and 4 at 2.32 Å) and 12 Sc (8 at 3.23 and 4 at 3.28 Å) [ScN₆ octahedron]", "Sc2": "5 N (1 at 2.25 and 4 at 2.32 Å), 4 B at 2.67 Å, 4 Ni at 3.05 Å and 8 Sc (4 at 3.23 and 4 at 3.28 Å)", "B": "1 N at 1.44 Å and 4 Ni at 2.05 Å", "N1": "6 Sc (2 at 2.25 and 4 at 2.32 Å)", "N2": "1 B at 1.44 Å and 5 Sc (1 at 2.13 and 4 at 2.32 Å)"}, "lowest_mixture_of_other_formulas": [{"formula": "ScN", "space_group": "Fm-3m", "share_of_atoms": 0.547, "formation_energy_eV_per_atom": -2.18, "structure_is_from": "the Materials Project"}, {"formula": "Ni2B", "space_group": "I4/mcm", "share_of_atoms": 0.28, "formation_energy_eV_per_atom": -0.288, "structure_is_from": "the Materials Project"}, {"formula": "Sc2NiB6", "space_group": "Pbam", "share_of_atoms": 0.12, "formation_energy_eV_per_atom": -0.713, "structure_is_from": "OQMD"}, {"formula": "BN", "space_group": "P6_3/mmc", "share_of_atoms": 0.053, "formation_energy_eV_per_atom": -1.379, "structure_is_from": "the Materials Project"}], "energy_above_that_mixture_meV_per_atom": 27}, "structure": {"cell": {"a": 3.276, "c": 19.261}, "sites": [["Ni", "4d", 0, 0.5, 0.25], ["Sc", "2a", 0, 0, 0], ["Sc", "4e", 0, 0, 0.3833], ["B", "4e", 0, 0, 0.1857], ["N", "2b", 0, 0, 0.5], ["N", "4e", 0, 0, 0.1108]], "relaxed_in": "r²SCAN", "before_relaxation": {"source": "a calculated one from the Alexandria database", "space_group": "I4/mmm", "cell": {"a": 3.302, "c": 19.314}, "sites": [["Ni", "4d", 0, 0.5, 0.25], ["Sc", "2a", 0, 0, 0], ["Sc", "4e", 0, 0, 0.3839], ["B", "4e", 0, 0, 0.1856], ["N", "2b", 0, 0, 0.5], ["N", "4e", 0, 0, 0.1109]]}}, "notes_on_the_results": {"notes": ["Through its 6 N, Sc1 shares edges with 12 Sc, and corners with 4 Sc (Sc–N–Sc 180°). Through its 5 N, Sc2 shares edges with 8 Sc, and corners with 5 Sc (Sc–N–Sc 174 to 180°). That count leaves out Ni and B.", "The formation energy is relative to ferromagnetic fcc Ni, hcp Sc (ferromagnetic in r²SCAN, unlike the real metal; the moments lower that metal by about 40 meV per Sc atom), α-rhombohedral B and N₂ molecules.", "No lower state came from starting with parallel or opposed spins."]}, "run_times": {"relaxation_and_ground_state": ["The learned potential PET-OMat, first guess at the structure, which DFT may not use (10 atoms): 11 s on 4 vCPUs (AMD EPYC).", "r²SCAN single point, 10 runs: from 6 s (10 atoms, 392 k-points, light settings) to 21 s (20 atoms, 162 k-points, spin-polarised, light settings) on 4 vCPUs (AMD EPYC), summing to 1.9 min.", "r²SCAN single point, 2 runs (20 atoms, spin-polarised, light settings): 14 s (200 k-points) and 14 s (196 k-points) on 16 vCPUs (AMD EPYC).", "r²SCAN relaxation (10 atoms, 400 k-points, 5 steps): 17 s on 4 vCPUs (AMD EPYC).", "r²SCAN relaxation (10 atoms, 1,125 k-points, 4 steps): 10 s on 16 vCPUs (AMD EPYC).", "r²SCAN single point with band energies (10 atoms, 400 k-points, bands at 198 k-points): 8 s on 16 vCPUs (AMD EPYC).", "Together these used 22 vCPU-minutes."]}}